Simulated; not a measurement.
{"compound": "Hf(C14H24N)(C7H7)", "formula": "C21H31HfN", "g_per_mol": 476.0, "ligands_with_charges_guessed_from_their_bond_lengths": {"C14H24N": "Cc1c(C(C)(C)C)[n-]c(C(C)(C)C)c1C, bound by 4 C and 1 N in the start", "C7H7": "C1=CC=C[CH-]C=C1, bound by 7 C in the start"}, "crystal": "This packing is hypothetical. The start is the measured structure of Zr(C14H24N)(C7H7) (at 100 K, Kreye et al., 2013, doi:10.1039/c2dt32433d; COD 7022360), with its Zr replaced by Hf. A real crystal of the compound, if there is one, may pack or join in another way, which would probably make it less volatile. As it's used here, it's in P2_12_12_1 and is made of molecules, with 4 C21H31HfN in a primitive cell.", "method": "Plane-wave PAW DFT in VASP 6.6.1, at 520 eV, without spin–orbit coupling. rev-vdW-DF2 relaxed the crystal, with its cell and in its starting symmetry unless a mode at Γ proved clearly unstable, and the free molecule. r²SCAN-D4, r²SCAN+rVV10 and, in all but the dearest crystals, PBE0-D4 are single points on those structures. The compound is taken to stay this crystal and to evaporate whole: melting, other crystal forms, the loss of a ligand and decomposition weren't calculated, so a value doesn't show that it can be sublimed. Each molecule is in a cube that keeps it over 9 Å from its images, with a dipole correction. The crystal's k-mesh is 2×2×2 for its energies, in a primitive cell of 9.5×13.8×14.1 Å, and repeats over at least 10.5 Å for its relaxation. PBE0's exact exchange is cut off at 7 Å in both phases. No larger or smaller molecule was tried in the vapour. Its vibrations weren't calculated, so it has no vapour pressure, and the crystal's stability is untested.", "known_errors": ["In a check against measurements, rev-vdW-DF2 met our marks for enthalpies and temperatures, but missed our mark for changes between like compounds. They're mostly halides, carbonyls, cyclopentadienyls and β-diketonates, with no amide or alkoxide. Some vibrations, single points and gases' shapes were redone after its first scores.", "On 69 measured crystals the enthalpy's mean error was 13% in rev-vdW-DF2, 13% in r²SCAN-D4, 19% in r²SCAN+rVV10 and 11% in PBE0-D4, with biases of +8%, +3%, +17% and +3%. Part of that is the measurements', as two of one compound differ by 13% on average, in the 39 that have several. In rev-vdW-DF2 the change between 92 like pairs was off by 14 kJ/mol (81% of its mean size), with the right sign in 40 of the 53 changes of 10 kJ/mol or more.", "On 29, the kelvins at which a measured pressure is reached were off by 8%, 12%, 8% and 12%, in that order of methods, and the pressures by a mean 1.0, 1.6, 1.0 and 1.7 powers of ten. For the 16 metal-organics, hypothetical packings included, log10 of the calculated pressure over the measured one averaged +1.2, +1.9, +0.1 and +2.4, and 9 M(acac)3's entropies of sublimation were 12 to 20% too high, which r²SCAN+rVV10's high enthalpies offset.", "Hypothetical packings were off by 24% in 25 enthalpies and 15% in 6 temperatures, in rev-vdW-DF2. The worst temperature, ZrBr4's, was off by -44%.", "A second DFT program, our DFT code, repeated 44 early crystals' static energies on the same structures. It differed by a mean 1.5% in r²SCAN+rVV10, but was always lower in rev-vdW-DF2: by 4 to 7% for compounds with carbon, and by up to 18% for halides.", "In small crystals, 680 eV (six tested) or finer grids (five) moved the static energies by 0.6% at most. Another 3 Å on the least vacuum and the mesh's least repeat (eleven) moved them by up to 0.3%, or 2% in SbI3. A larger cell for the vibrations moved six crystals' entropies by up to 1.6%, and their lowest optical modes by up to 7%, but in 39 whose first cell had forces of over 0.04 eV/Å it moved the entropy by up to 6%, and in 17 of those a low mode by 10 to 58%. ", "For a random 30 early molecules of over 35 atoms, a longer search of the gas's shapes, from another seed, gained at most 0.6 kJ/mol (0.3% of the static energy). "], "spin": {"net_unpaired_electrons": "0", "about": "No other spin of the crystal's own molecule was calculated."}, "sublimation": [{"change": "Hf(C14H24N)(C7H7), crystal → Hf(C14H24N)(C7H7), gas", "static_energy_kJ_per_mol": {"rev-vdW-DF2": 129.3, "r²SCAN-D4": 110.2, "r²SCAN+rVV10": 133.4, "PBE0-D4": 103.4, "range": "30.0 kJ/mol, 25% of their mean size"}, "enthalpy_at_298_K_kJ_per_mol_guessed_as_2RT_less": {"rev-vdW-DF2": 124.4, "r²SCAN-D4": 105.2, "r²SCAN+rVV10": 128.5, "PBE0-D4": 98.4, "range": "30.1 kJ/mol, 26% of their mean size"}}], "parts_of_the_first_static_energy_kJ_per_mol": {"parting_the_rigid_molecules_in_rev-vdW-DF2": 132.7, "their_relaxing_in_the_gas_in_rev-vdW-DF2": -3.4, "the_D4_term_of_r²SCAN-D4": 75.4, "the_D4_term_of_PBE0-D4": 119.2}, "in_rev-vdW-DF2": {"mean_bonds_Å": {"relaxed_crystal": {"Hf–N": 2.303, "Hf–C": 2.376}, "gas": {"Hf–N": 2.305, "Hf–C": 2.372}}, "crystal": {"density_g_per_cm3": 1.698, "short_contacts_between_molecules_Å": {"H···H": 2.22, "C···H": 2.82, "C···C": 3.49}, "space_group": "P2_12_12_1", "hall_symbol": "P 2ac 2ab", "cell_Å_and_degrees": [9.516, 13.825, 14.148, 90.0, 90.0, 90.0], "fractional_sites": "Hf 0.4413 0.0638 0.8476; N 0.3814 0.1475 0.7127; C 0.0613 0.2006 0.6704; C 0.0270 0.1393 0.8360; C 0.1943 0.2747 0.8048; C 0.5502 0.1103 0.5190; C 0.6625 0.1884 0.6597; C 0.7062 0.0138 0.6274; C 0.1381 0.9371 0.7518; C 0.4302 0.8839 0.6574; C 0.1348 0.1797 0.7654; C 0.5955 0.0946 0.6228; C 0.6575 0.0107 0.8997; C 0.5592 0.9325 0.9096; C 0.6424 0.1092 0.9301; C 0.4210 0.9344 0.9502; C 0.5247 0.1541 0.9755; C 0.3458 0.0145 0.9899; C 0.3922 0.1128 0.0014; C 0.2536 0.1097 0.7431; C 0.4622 0.0716 0.6779; C 0.2543 0.0074 0.7318; C 0.3877 0.9830 0.6898; H 0.0150 0.1345 0.6400; H 0.1378 0.2292 0.6190; H 0.9772 0.2545 0.6797; H 0.0783 0.1153 0.9020; H 0.9672 0.0782 0.8067; H 0.9513 0.1968 0.8541; H 0.2529 0.2625 0.8712; H 0.1082 0.3254 0.8204; H 0.2663 0.3085 0.7537; H 0.4720 0.1691 0.5140; H 0.5035 0.0439 0.4893; H 0.6420 0.1295 0.4754; H 0.7043 0.1779 0.7318; H 0.5855 0.2476 0.6623; H 0.7505 0.2091 0.6133; H 0.6726 0.9476 0.5908; H 0.7312 0.9954 0.7013; H 0.8033 0.0383 0.5922; H 0.0508 0.9475 0.7014; H 0.0959 0.9443 0.8238; H 0.1748 0.8621 0.7438; H 0.5293 0.8589 0.6888; H 0.4443 0.8830 0.5799; H 0.3495 0.8298 0.6748; H 0.7537 0.9941 0.8610; H 0.5886 0.8647 0.8748; H 0.7276 0.1578 0.9097; H 0.3600 0.8680 0.9422; H 0.5320 0.2324 0.9836; H 0.2370 0.9997 0.0096; H 0.3134 0.1636 0.0277"}, "gas": {"Hf(C14H24N)(C7H7)": {"search": "The learned potential OrbMol-v2 relaxed 40 shaken starts, with any groups turned, and no other isomer tried. DFT relaxed the shape that it has in the crystal's start, and the potential's lowest. They ended within 0.3 kJ/mol. One ring was then turned halfway to its next atom and it was relaxed again, which gained under 0.3 kJ/mol, if anything.", "ligand_atoms_at_bonding_distance": "Hf has 11 C and 1 N", "dipole_D": 3.07, "structure_Å": "Hf -0.265 0.385 -0.513; N -0.061 -0.404 1.644; C 2.375 0.496 3.489; C 2.883 1.998 1.542; C 0.660 2.135 2.672; C -1.105 -3.311 2.423; C -2.670 -1.508 1.652; C -1.955 -3.294 0.061; C 3.189 -0.671 -0.227; C 1.106 -2.950 -0.864; C 1.784 1.179 2.235; C -1.497 -2.410 1.231; C -2.058 0.200 -1.966; C -0.870 -0.253 -2.637; C -2.247 1.403 -1.215; C 0.409 0.388 -2.721; C -1.301 2.438 -0.925; C 0.836 1.614 -2.114; C 0.073 2.532 -1.314; C 1.215 0.068 1.361; C -0.275 -1.561 0.905; C 1.814 -0.763 0.370; C 0.860 -1.806 0.078; H 1.595 -0.068 4.023; H 2.794 1.250 4.175; H 3.181 -0.204 3.214; H 2.531 2.406 0.581; H 3.791 1.408 1.361; H 3.165 2.845 2.188; H 1.066 2.891 3.363; H -0.151 1.592 3.175; H 0.231 2.659 1.802; H -0.808 -2.698 3.288; H -0.261 -3.969 2.161; H -1.956 -3.946 2.721; H -2.993 -0.867 0.815; H -2.389 -0.856 2.490; H -3.525 -2.132 1.957; H -2.901 -3.791 0.331; H -1.228 -4.083 -0.175; H -2.133 -2.696 -0.847; H 3.954 -1.004 0.496; H 3.443 0.351 -0.532; H 3.280 -1.311 -1.115; H 0.243 -3.149 -1.512; H 1.328 -3.877 -0.308; H 1.966 -2.748 -1.517; H -2.902 -0.491 -1.977; H -0.926 -1.254 -3.069; H -3.204 1.488 -0.697; H 1.198 -0.202 -3.191; H -1.641 3.198 -0.219; H 1.901 1.838 -2.204; H 0.630 3.372 -0.896"}}}, "run_times": ["r²SCAN single point on a molecule, to choose its spin, in VASP (54 atoms): 71 s on 16 vCPUs (AMD EPYC).", "rev-vdW-DF2 relaxation of a crystal and its cell in VASP (216 atoms): 1,629 s on 32 vCPUs (AMD EPYC).", "single points on a crystal, up to r²SCAN+rVV10, in VASP (216 atoms): 552 s on 32 vCPUs (AMD EPYC).", "single points on a crystal, up to PBE0, in VASP (216 atoms): 4,726 s on 32 vCPUs (AMD EPYC).", "rev-vdW-DF2 single point on a molecule in its crystal's shape, in VASP (54 atoms): 101 s on 16 vCPUs (AMD EPYC).", "a search of a molecule's shapes, with the learned potential OrbMol-v2 (54 atoms): 161 s on 8 vCPUs (Intel Xeon).", "rev-vdW-DF2 relaxation of a molecule in VASP, 3 runs (54 atoms): 708 to 1,702 s each on 16 vCPUs (AMD EPYC, Intel Xeon).", "single points on a molecule, up to r²SCAN+rVV10, in VASP (54 atoms): 855 s on 16 vCPUs (AMD EPYC).", "single points on a molecule, up to PBE0, in VASP (54 atoms): 237 s on 16 vCPUs (AMD EPYC)."]}